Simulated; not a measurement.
{"material": "amorphous Ba₀.₉Ta₀.₁O₁.₁₅ on monolayer MoTe₂", "family": "amorphous insulators on monolayer channels", "design": {"channel": "MoTe2", "host": "Ba", "guest": "Ta", "share": 0.1, "nitrogen": 0}, "what": "one periodic stack of amorphous Ba₀.₉Ta₀.₁O₁.₁₅ and monolayer MoTe₂, with two interfaces", "formula": "Ba51Mo12Ta6H8O70Te24", "method": "A stack is periodic, with one perfect trigonal prismatic sheet of 12 formula units between the two faces of a film of the insulator. The film was melted and quenched alone by the learned potential PET-MAD, with every mass set to 25 u, and four hydrogens on each face, which extra anions balance (two H₂O in an oxide). Restraints kept it within 21 Å, the anions apart, and each hydrogen on an anion near its face. That potential, with D3's dispersion, laid the sheet on the film and set the stack's height. Then r²SCAN+rVV10 relaxed its atoms for up to about eight steps at Γ, and r²SCAN at one other k-point lined up the sheet and the film's middle by the potentials at their atoms. The insulator's edges are medians over 6 cells of the glass alone, which PET-MAD quenched and r²SCAN relaxed. They are from PBE0 with 1/ε∞ of exact exchange, in one snapshot of PET-MAD's zero-point and 300 K vibrations. The sheet is cut from the 2H crystal, as r²SCAN+rVV10 relaxes that. Its edges are the free sheet's in HSE06, each moved as spin–orbit coupling moves r²SCAN's. The code is our DFT code, but for the crystal, the spin–orbit shifts and the glass's ε∞, which are VASP's.", "check_against_measurements": {"summary": "This method failed its check, against 20 barriers for holes by photoemission on MoS₂ and WS₂ of one or more layers. A change of insulator was 1.31 eV off (root mean square), where 0.5 was allowed and predicting no change gives 1.28. The values were 1.0 eV off, and the worst, one each of TiO₂ and ZnO, 2.5 eV. Three changes of channel on silica were 0.95 eV off, against 0.57. Six conduction edges by internal photoemission were from 0.4 eV too low to 1.4 eV too high. These figures are from before hydrogen was tethered to the anions in the melt. The channel's gap, which the barrier for electrons subtracts, is unchecked, as are the density, the permittivity and the bonds.", "properties": {}}, "caveats": ["The barriers rest on the dipoles of the film's faces, which the potential and the assumed amount of hydrogen set, and the standard errors leave that out. The potential feels no long-range field, and nothing keeps a film unpolarised. So a stack's barriers are for the film's middle, between faces whose own can differ by 2 eV. An insulator that is grown on a sheet may meet it quite differently, and its screening of the sheet's gap isn't included.", "A stack has a gap if r²SCAN gives it over 0.3 eV at its one k-point. The others are averaged in, and the mean is unsound if they are the majority.", "By our own rule, a cell is partly crystallised if its cations' strongest Bragg peak is over half a perfect crystal's. Glassy ones have 0.15 to 0.4 of it, and some lie between.", "The hybrid's gaps of these glasses can miss those of real films by about 2 eV either way. Silica's is 9.9 eV against a measured 8.9 (Afanas'ev and Stesmans, 2000).", "The quick quench leaves defects in some films, such as molecules of water, or silicon with under four anions."], "this_stack": {"electron_barrier_ev": 2.604, "hole_barrier_ev": 0.159, "r2scan_gap_at_one_k_point_ev": 0.374}, "mean_of_all_stacks": {"electron_barrier_ev": null, "hole_barrier_ev": null, "percent_with_a_gap": 18.75}, "partly_crystallised": false, "strongest_bragg_peak_of_the_cations": 0.254, "closest_pair_across_without_hydrogen": {"atoms": "Te–O", "angstrom": 3.21}, "hydrogens_on_no_anion": 0, "oxygens_with_two_or_more_hydrogens": 0, "quench_ps": 15.3, "structure_from_learned_potential": {"lattice_angstrom": [[12.271, 0.0, 0.0], [-6.135, 10.627, 0.0], [0.0, 0.0, 28.849]], "sites_fractional": [["Mo", 0.1775, 0.6674, 0.0665], ["Te", 0.8443, 0.3353, 0.0037], ["Te", 0.8437, 0.3347, 0.1273], ["Mo", 0.3459, 0.0051, 0.0661], ["Te", 0.0111, 0.6683, 0.0047], ["Te", 0.0108, 0.6688, 0.1286], ["Mo", 0.1782, 0.168, 0.066], ["Te", 0.8458, 0.8356, 0.0031], ["Te", 0.8449, 0.8348, 0.1278], ["Mo", 0.3451, 0.5011, 0.0658], ["Te", 0.0109, 0.1691, 0.0043], ["Te", 0.0098, 0.1665, 0.1276], ["Mo", 0.513, 0.8395, 0.0649], ["Te", 0.1781, 0.5001, 0.005], ["Te", 0.1796, 0.502, 0.1289], ["Mo", 0.5134, 0.3352, 0.0652], ["Te", 0.1782, 0.0022, 0.0041], ["Te", 0.1787, 0.0028, 0.1288], ["Mo", 0.6815, 0.6689, 0.0653], ["Te", 0.3449, 0.3346, 0.0034], ["Te", 0.3463, 0.3339, 0.1271], ["Mo", 0.8422, 0.0003, 0.0656], ["Te", 0.513, 0.6692, 0.0037], ["Te", 0.5146, 0.6733, 0.1248], ["Mo", 0.6768, 0.1677, 0.0657], ["Te", 0.3424, 0.8345, 0.0044], ["Te", 0.3458, 0.8379, 0.127], ["Mo", 0.8436, 0.5022, 0.066], ["Te", 0.5121, 0.1683, 0.0027], ["Te", 0.5119, 0.1699, 0.1285], ["Mo", 0.012, 0.8365, 0.0663], ["Te", 0.6788, 0.5021, 0.0029], ["Te", 0.6776, 0.5019, 0.1282], ["Mo", 0.0114, 0.3358, 0.0665], ["Te", 0.6783, 0.0031, 0.0024], ["Te", 0.6771, 0.0019, 0.1282], ["Ba", 0.4213, 0.6762, 0.8001], ["O", 0.9854, 0.8425, 0.7343], ["Ta", 0.7517, 0.2949, 0.8667], ["O", 0.4269, 0.8969, 0.7976], ["O", 0.1904, 0.5826, 0.8091], ["Ba", 0.4726, 0.5319, 0.229], ["O", 0.6576, 0.8881, 0.8461], ["Ba", 0.3943, 0.2169, 0.2631], ["O", 0.9169, 0.7708, 0.5244], ["O", 0.2083, 0.3991, 0.6361], ["Ba", 0.8833, 0.7484, 0.4399], ["Ba", 0.8065, 0.8147, 0.7941], ["O", 0.331, 0.6742, 0.6552], ["Ba", 0.9042, 0.093, 0.7051], ["O", 0.6869, 0.3902, 0.8921], ["Ba", 0.7644, 0.3757, 0.6702], ["O", 0.5372, 0.2514, 0.6999], ["O", 0.0641, 0.4512, 0.2809], ["Ba", 0.2904, 0.7421, 0.2471], ["Ba", 0.8453, 0.2096, 0.3719], ["Ba", 0.0033, 0.4353, 0.5848], ["O", 0.4237, 0.1456, 0.8714], ["Ba", 0.5111, 0.5298, 0.4448], ["O", 0.8426, 0.2206, 0.6572], ["Ba", 0.1009, 0.1455, 0.6078], ["Ba", 0.7599, 0.8546, 0.2526], ["O", 0.0781, 0.2168, 0.3517], ["O", 0.3802, 0.668, 0.89], ["Ba", 0.9214, 0.97, 0.3639], ["O", 0.3669, 0.1087, 0.3438], ["O", 0.2536, 0.755, 0.3327], ["Ba", 0.1338, 0.7576, 0.644], ["O", 0.2327, 0.5723, 0.5484], ["O", 0.677, 0.1297, 0.8859], ["O", 0.2872, 0.3457, 0.2606], ["O", 0.5833, 0.0043, 0.6312], ["Ta", 0.7505, 0.1132, 0.6025], ["O", 0.6012, 0.4051, 0.2502], ["Ba", 0.7549, 0.5564, 0.5546], ["Ba", 0.2198, 0.6063, 0.4633], ["O", 0.865, 0.0635, 0.4354], ["O", 0.6664, 0.0298, 0.5414], ["Ba", 0.5696, 0.2711, 0.3895], ["O", 0.7479, 0.276, 0.4399], ["Ta", 0.1313, 0.9903, 0.7144], ["Ba", 0.2379, 0.1623, 0.3971], ["Ba", 0.0509, 0.2045, 0.2613], ["Ba", 0.4397, 0.9218, 0.8833], ["Ba", 0.8284, 0.7385, 0.6593], ["O", 0.7224, 0.7718, 0.3353], ["O", 0.9942, 0.4102, 0.4206], ["Ba", 0.2673, 0.435, 0.341], ["Ba", 0.6172, 0.2093, 0.513], ["Ba", 0.8593, 0.6601, 0.8852], ["O", 0.5196, 0.3714, 0.5155], ["O", 0.6733, 0.7545, 0.4669], ["O", 0.938, 0.6419, 0.286], ["O", 0.7831, 0.1283, 0.2536], ["O", 0.9314, 0.9046, 0.8683], ["Ba", 0.437, 0.0996, 0.6328], ["O", 0.1872, 0.0438, 0.7806], ["Ba", 0.696, 0.481, 0.7798], ["Ba", 0.6606, 0.0334, 0.7826], ["O", 0.7669, 0.5049, 0.4194], ["O", 0.3554, 0.8453, 0.4795], ["Ba", 0.136, 0.5857, 0.8902], ["O", 0.6997, 0.2482, 0.5936], ["Ba", 0.4509, 0.396, 0.6961], ["Ba", 0.1553, 0.7697, 0.7888], ["Ba", 0.6338, 0.9375, 0.4547], ["O", 0.1515, 0.1162, 0.5213], ["Ba", 0.1428, 0.907, 0.2965], ["O", 0.072, 0.5084, 0.691], ["Ba", 0.3249, 0.9151, 0.399], ["O", 0.0674, 0.9434, 0.6501], ["O", 0.9188, 0.2022, 0.5655], ["Ta", 0.2253, 0.5169, 0.6802], ["Ba", 0.5109, 0.7615, 0.3514], ["Ba", 0.9832, 0.4179, 0.7802], ["O", 0.1488, 0.1536, 0.7033], ["Ba", 0.6882, 0.5531, 0.3274], ["Ba", 0.0209, 0.2247, 0.4846], ["O", 0.8987, 0.5855, 0.6227], ["O", 0.3438, 0.9648, 0.2489], ["O", 0.3679, 0.5954, 0.4071], ["O", 0.4324, 0.3457, 0.7882], ["O", 0.4662, 0.4104, 0.3659], ["Ba", 0.3891, 0.511, 0.5722], ["Ba", 0.5836, 0.813, 0.6616], ["O", 0.3426, 0.2503, 0.584], ["O", 0.6742, 0.5594, 0.7032], ["O", 0.0159, 0.631, 0.4421], ["Ba", 0.4297, 0.1299, 0.7744], ["O", 0.8661, 0.4436, 0.5131], ["O", 0.6236, 0.6826, 0.5943], ["O", 0.7326, 0.6462, 0.2349], ["Ba", 0.5503, 0.0556, 0.2945], ["Ba", 0.899, 0.0974, 0.8748], ["Ba", 0.1637, 0.0057, 0.8747], ["Ba", 0.4778, 0.4012, 0.8724], ["O", 0.925, 0.5874, 0.8138], ["Ba", 0.1634, 0.901, 0.5134], ["Ba", 0.4152, 0.8251, 0.5599], ["O", 0.7219, 0.2807, 0.8026], ["O", 0.7177, 0.2958, 0.3253], ["O", 0.799, 0.988, 0.6233], ["O", 0.0936, 0.924, 0.3903], ["Ba", 0.0469, 0.5859, 0.3491], ["O", 0.2756, 0.8998, 0.5846], ["O", 0.5686, 0.992, 0.3746], ["O", 0.2992, 0.4894, 0.7316], ["O", 0.364, 0.1355, 0.4768], ["O", 0.9235, 0.3603, 0.8745], ["O", 0.7089, 0.8941, 0.7333], ["Ta", 0.8781, 0.4555, 0.4488], ["O", 0.4764, 0.7208, 0.2647], ["O", 0.2656, 0.9606, 0.7036], ["O", 0.2958, 0.3572, 0.4886], ["Ba", 0.783, 0.8696, 0.5426], ["O", 0.9884, 0.9835, 0.2759], ["O", 0.1867, 0.8102, 0.8749], ["Ba", 0.1927, 0.2656, 0.786], ["Ta", 0.3374, 0.2444, 0.5172], ["O", 0.661, 0.6085, 0.8412], ["Ba", 0.8022, 0.3889, 0.2512], ["O", 0.1814, 0.2444, 0.877], ["O", 0.9309, 0.1703, 0.7911], ["H", 0.8931, 0.6666, 0.2644], ["H", 0.7692, 0.1091, 0.221], ["H", 0.0967, 0.4579, 0.25], ["H", 0.6945, 0.5529, 0.2337], ["H", 0.1845, 0.2792, 0.9072], ["H", 0.6574, 0.8289, 0.8681], ["H", 0.4933, 0.18, 0.8928], ["H", 0.4344, 0.6689, 0.9142]]}, "structure_after_r2scan": {"lattice_angstrom": [[12.271, 0.0, 0.0], [-6.135, 10.627, 0.0], [0.0, 0.0, 28.849]], "sites_fractional": [["Mo", 0.2404, 0.6886, 0.0697], ["Te", 0.9074, 0.3568, 0.0067], ["Te", 0.9063, 0.3552, 0.1313], ["Mo", 0.4045, 0.0251, 0.07], ["Te", 0.073, 0.6916, 0.0083], ["Te", 0.0728, 0.6905, 0.1316], ["Mo", 0.2388, 0.186, 0.0689], ["Te", 0.9098, 0.8573, 0.0066], ["Te", 0.9071, 0.8568, 0.132], ["Mo", 0.4064, 0.5238, 0.0687], ["Te", 0.0733, 0.1896, 0.0067], ["Te", 0.0732, 0.1878, 0.1312], ["Mo", 0.5749, 0.8594, 0.0679], ["Te", 0.2397, 0.5224, 0.0069], ["Te", 0.2407, 0.5226, 0.1321], ["Mo", 0.5776, 0.3578, 0.0689], ["Te", 0.2407, 0.0232, 0.0061], ["Te", 0.2417, 0.0244, 0.1351], ["Mo", 0.7436, 0.6888, 0.0687], ["Te", 0.4075, 0.3555, 0.0074], ["Te", 0.4076, 0.3545, 0.1302], ["Mo", 0.9057, 0.0224, 0.0687], ["Te", 0.5755, 0.6901, 0.0063], ["Te", 0.5777, 0.6941, 0.1287], ["Mo", 0.7397, 0.1889, 0.0686], ["Te", 0.4046, 0.8572, 0.0079], ["Te", 0.4086, 0.8589, 0.1316], ["Mo", 0.9049, 0.5221, 0.0694], ["Te", 0.5729, 0.1891, 0.0063], ["Te", 0.5746, 0.1909, 0.1322], ["Mo", 0.0775, 0.862, 0.0701], ["Te", 0.7415, 0.5225, 0.006], ["Te", 0.7407, 0.524, 0.1327], ["Mo", 0.0744, 0.3567, 0.0695], ["Te", 0.7411, 0.0244, 0.0053], ["Te", 0.74, 0.0234, 0.1308], ["Ba", 0.4129, 0.6795, 0.7995], ["O", 0.979, 0.8378, 0.7343], ["Ta", 0.7459, 0.296, 0.8675], ["O", 0.4134, 0.8968, 0.799], ["O", 0.1828, 0.5857, 0.812], ["Ba", 0.4497, 0.5441, 0.2324], ["O", 0.6465, 0.883, 0.8457], ["Ba", 0.3742, 0.2518, 0.2791], ["O", 0.9041, 0.7581, 0.5268], ["O", 0.2012, 0.393, 0.636], ["Ba", 0.8701, 0.7384, 0.442], ["Ba", 0.7887, 0.806, 0.7893], ["O", 0.3182, 0.6699, 0.6558], ["Ba", 0.8958, 0.0888, 0.7034], ["O", 0.6769, 0.3858, 0.8945], ["Ba", 0.7606, 0.3602, 0.6686], ["O", 0.536, 0.2649, 0.6995], ["O", 0.071, 0.465, 0.284], ["Ba", 0.2498, 0.7244, 0.2422], ["Ba", 0.7948, 0.1834, 0.3689], ["Ba", 0.9893, 0.4172, 0.5834], ["O", 0.4139, 0.1435, 0.8731], ["Ba", 0.4924, 0.5196, 0.4397], ["O", 0.8382, 0.2116, 0.6524], ["Ba", 0.089, 0.1374, 0.6047], ["Ba", 0.7295, 0.8533, 0.2471], ["O", 0.052, 0.1926, 0.3507], ["O", 0.3751, 0.669, 0.8927], ["Ba", 0.8823, 0.9488, 0.3601], ["O", 0.3339, 0.0895, 0.3436], ["O", 0.2432, 0.7654, 0.3272], ["Ba", 0.1215, 0.7479, 0.6467], ["O", 0.2205, 0.5602, 0.5495], ["O", 0.6726, 0.1298, 0.8856], ["O", 0.2514, 0.3725, 0.2631], ["O", 0.5719, 0.9946, 0.6318], ["Ta", 0.7351, 0.0972, 0.6004], ["O", 0.5807, 0.4136, 0.2478], ["Ba", 0.7413, 0.5405, 0.5534], ["Ba", 0.199, 0.5968, 0.4662], ["O", 0.8286, 0.0429, 0.4307], ["O", 0.6496, 0.0105, 0.5405], ["Ba", 0.5365, 0.2619, 0.3927], ["O", 0.7235, 0.2661, 0.4364], ["Ta", 0.123, 0.9867, 0.7133], ["Ba", 0.1941, 0.1307, 0.399], ["Ba", 0.0166, 0.2009, 0.2633], ["Ba", 0.431, 0.924, 0.8831], ["Ba", 0.8193, 0.7335, 0.6583], ["O", 0.6791, 0.7589, 0.3268], ["O", 0.9707, 0.3982, 0.4122], ["Ba", 0.2262, 0.4199, 0.3506], ["Ba", 0.6002, 0.1912, 0.5111], ["Ba", 0.8526, 0.6636, 0.8853], ["O", 0.4995, 0.3583, 0.506], ["O", 0.6535, 0.7307, 0.469], ["O", 0.9127, 0.6316, 0.2824], ["O", 0.7531, 0.1276, 0.259], ["O", 0.9222, 0.9008, 0.8676], ["Ba", 0.429, 0.0955, 0.6335], ["O", 0.1794, 0.0405, 0.7801], ["Ba", 0.6893, 0.4831, 0.7795], ["Ba", 0.652, 0.0363, 0.7838], ["O", 0.753, 0.4977, 0.4136], ["O", 0.3381, 0.834, 0.4818], ["Ba", 0.1312, 0.5872, 0.8921], ["O", 0.6857, 0.2334, 0.5913], ["Ba", 0.4501, 0.4123, 0.6993], ["Ba", 0.1446, 0.7731, 0.7906], ["Ba", 0.598, 0.9036, 0.4535], ["O", 0.1325, 0.1028, 0.5148], ["Ba", 0.1171, 0.9054, 0.2928], ["O", 0.0572, 0.4984, 0.6894], ["Ba", 0.3023, 0.9057, 0.4016], ["O", 0.0563, 0.938, 0.6499], ["O", 0.9023, 0.186, 0.5619], ["Ta", 0.2126, 0.5104, 0.6792], ["Ba", 0.4704, 0.7556, 0.3436], ["Ba", 0.9772, 0.4176, 0.7817], ["O", 0.1406, 0.1496, 0.7026], ["Ba", 0.6732, 0.5524, 0.3252], ["Ba", 0.9895, 0.2038, 0.48], ["O", 0.8776, 0.5712, 0.6252], ["O", 0.2994, 0.9508, 0.2372], ["O", 0.3547, 0.6035, 0.4077], ["O", 0.4252, 0.3456, 0.7886], ["O", 0.4398, 0.3982, 0.355], ["Ba", 0.3797, 0.4966, 0.5706], ["Ba", 0.5742, 0.7996, 0.6647], ["O", 0.3252, 0.2434, 0.5762], ["O", 0.6542, 0.6066, 0.7167], ["O", 1.0, 0.6203, 0.4401], ["Ba", 0.4208, 0.131, 0.7728], ["O", 0.8541, 0.43, 0.5086], ["O", 0.6108, 0.6609, 0.5968], ["O", 0.7165, 0.651, 0.2266], ["Ba", 0.4952, 0.0367, 0.2925], ["Ba", 0.8883, 0.0926, 0.8728], ["Ba", 0.1565, 0.0096, 0.8736], ["Ba", 0.4678, 0.3999, 0.8719], ["O", 0.9159, 0.5881, 0.8149], ["Ba", 0.1507, 0.8899, 0.5171], ["Ba", 0.4026, 0.8132, 0.5635], ["O", 0.7169, 0.283, 0.8033], ["O", 0.6597, 0.2736, 0.3219], ["O", 0.7841, 0.9735, 0.6224], ["O", 0.055, 0.8996, 0.3858], ["Ba", 0.0316, 0.594, 0.348], ["O", 0.2657, 0.8925, 0.5877], ["O", 0.5405, 0.9792, 0.3741], ["O", 0.2827, 0.4858, 0.7325], ["O", 0.3434, 0.1175, 0.4714], ["O", 0.9176, 0.3621, 0.8762], ["O", 0.6987, 0.9025, 0.7344], ["Ta", 0.8603, 0.4436, 0.4438], ["O", 0.4594, 0.7459, 0.253], ["O", 0.2596, 0.9601, 0.7031], ["O", 0.2729, 0.3387, 0.4776], ["Ba", 0.7641, 0.8525, 0.5437], ["O", 0.9576, 0.9783, 0.272], ["O", 0.1783, 0.8116, 0.8783], ["Ba", 0.1817, 0.2606, 0.7839], ["Ta", 0.318, 0.232, 0.5097], ["O", 0.6528, 0.6057, 0.8433], ["Ba", 0.7647, 0.372, 0.2517], ["O", 0.1739, 0.2433, 0.8776], ["O", 0.9239, 0.1729, 0.7903], ["H", 0.8707, 0.6569, 0.2596], ["H", 0.7419, 0.1035, 0.2266], ["H", 0.1317, 0.4497, 0.2676], ["H", 0.6747, 0.5572, 0.2288], ["H", 0.1705, 0.2966, 0.9014], ["H", 0.6514, 0.8212, 0.865], ["H", 0.4923, 0.1859, 0.8901], ["H", 0.4489, 0.6814, 0.9092]]}, "definitions": "The barrier for holes is the channel's valence edge less the insulator's, and that for electrons is the insulator's conduction edge less the channel's. By our own rule, the glass's valence edge passes over one filled level for every 20 anions, which in oxides usually puts it 0.2 to 0.7 eV under the highest, and with nitrogen can put it further. Its conduction edge passes over up to as many empty levels that are spread over fewer than ten atoms.", "notes_on_the_results": {"why_null": "Most of this design's stacks have no gap, so charge can cross their interfaces and pin the line-up. The mean barriers are left null, as are those of each stack with no gap."}, "run_times": ["r²SCAN and HSE06 on the channel in our DFT code, 2 runs (3 to 12 atoms): 17 to 235 s each on 16 vCPUs (AMD EPYC, Intel Xeon).", "melt, quench and vibrations of the glass with PET-MAD, 6 runs (90 atoms): 777 to 863 s each on 4 vCPUs (Intel Xeon).", "r²SCAN relaxation of the glass in our DFT code, 6 runs (90 atoms): 375 to 624 s each on 16 vCPUs (AMD EPYC).", "levels of the glass in our DFT code, once with HSE06 and twice with dielectric-dependent PBE0, 6 runs (90 atoms): 369 to 792 s each on 16 vCPUs (AMD EPYC, Intel Xeon).", "melt and quench of the film with PET-MAD, 16 runs (135 atoms): 1,082 to 2,100 s each on 4 vCPUs (AMD EPYC, Intel Xeon).", "relaxation of the sheet on the film with PET-MAD and D3, 16 runs (171 atoms): 198 to 643 s each on 4 vCPUs (AMD EPYC, Intel Xeon).", "r²SCAN+rVV10 relaxation of the stack in our DFT code, 16 runs (171 atoms): 162 to 581 s each on 16 vCPUs (AMD EPYC, Intel Xeon)."]}